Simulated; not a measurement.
{"formula": "CuPt2RhO6", "space_group": "Cmmm", "property": "phonon spectrum", "method": {"name": "harmonic phonons by finite displacements in r²SCAN", "program": "The DFT code for the forces and phonopy 4.13 for the interpolation, with our own scripts for the force constants and sums", "known_error": "In our tests on crystals that r²SCAN makes magnetic metals, the highest optical frequency at Γ, without any longitudinal shift, was typically 4% from the measured one and at worst 19% (12 crystals), but it gave a stable ferromagnet (hcp Co) a large imaginary mode in two programs."}, "notes": ["The force constants are from frozen waves at 9 distinct wavevectors, on a superlattice that is at least 12 Å across. The softest waves were calculated again with more k-points.", "The electrons are smeared by 0.15 eV, which weakens any anomaly that comes from the Fermi surface.", "The sums over the modes are given whether or not the crystal survives to each temperature, and leave out anharmonicity, thermal expansion, the electrons' part and the spins' part.", "The k-points can move a metal's low modes far: in our tests a denser mesh raised one by half in one metal, and made a large imaginary one real in another.", "The spectrum is that of this magnetic state, and weak moments that the real metal lacks could hide an instability.", "An instability that the Fermi surface causes between the calculated wavevectors could be missed, as could a weak one to a uniform strain.", "The Debye temperature is that of a Debye spectrum with the same mean frequency, and can lie far from the usual one, which rests on the sound waves.", "Wavevectors q are in the reciprocal axes of the conventional cell. After ≡ comes the shortest equivalent one.", "The values leave out spin–orbit coupling.", "The remaining notes are on the crystal's structure and ground state.", "r²SCAN binds monovalent Cu in oxides too weakly against divalent Cu and the metal, by about 0.1 eV for each Cu atom in our test against measurement. So it makes Cu₂O unstable against CuO and Cu, though the real one is stable.", "Without a U, r²SCAN can turn an insulating oxide or halide with moments into a metal.", "The magnetic orders were compared without spin–orbit coupling, which is strong on Rh, and can change which is lowest.", "r²SCAN can give a metal moments that are too large, or that the real one lacks, and can choose the wrong order."], "caution": "Some of these results are doubtful; see the notes after them.", "values": {"has_imaginary_modes": false, "highest_frequency_cm-1": 761, "optical_frequencies_at_gamma_cm-1": [124, 127, 128, 132, 148, 186, 209, 222, 240, 268, 276, 315, 402, 413, 430, 435, 494, 554, 566, 567, 575, 659, 673, 695, 720, 744, 750], "frequencies_at_zone_boundary_cm-1": {"q = (1, 0, 0) ≡ (0, 1, 0)": [14, 60, 109, 109, 124, 148, 150, 155, 168, 184, 195, 219, 306, 341, 344, 356, 362, 374, 405, 502, 536, 576, 594, 599, 600, 613, 692, 725, 732, 748], "q = (1/2, 1/2, 0)": [63, 79, 80, 90, 123, 126, 128, 172, 174, 184, 186, 243, 263, 323, 325, 377, 380, 406, 437, 473, 554, 571, 580, 597, 606, 667, 701, 709, 742, 752], "q = (1, 0, 1/2)": [101, 131, 150, 150, 153, 188, 203, 206, 207, 216, 232, 233, 276, 286, 342, 385, 402, 438, 476, 500, 535, 545, 580, 599, 631, 637, 648, 695, 730, 758], "q = (1/2, 1/2, 1/2)": [122, 130, 149, 152, 154, 162, 178, 206, 208, 214, 220, 260, 282, 304, 362, 362, 390, 441, 446, 456, 538, 547, 569, 591, 619, 637, 662, 668, 747, 755], "q = (0, 0, 1/2)": [131, 133, 143, 156, 169, 171, 180, 201, 201, 219, 231, 245, 265, 327, 343, 363, 406, 412, 421, 465, 519, 549, 554, 570, 622, 627, 650, 681, 739, 761]}, "dispersion_cm-1": {"(ζ, 0, 0)": {"ζ = 0": [0, 0, 0, 124, 127, 128, 132, 148, 186, 209, 222, 240, 268, 276, 315, 402, 413, 430, 435, 494, 554, 566, 567, 575, 659, 673, 695, 720, 744, 750], "ζ = 1/2*": [61, 69, 82, 112, 122, 123, 126, 140, 184, 186, 209, 234, 263, 315, 323, 381, 391, 398, 442, 471, 554, 571, 580, 580, 639, 650, 693, 727, 732, 751], "ζ = 1": [14, 60, 109, 109, 124, 148, 150, 155, 168, 184, 195, 219, 306, 341, 344, 356, 362, 374, 405, 502, 536, 576, 594, 599, 600, 613, 692, 725, 732, 748]}, "(0, ζ, 0)": {"ζ = 0": [0, 0, 0, 124, 127, 128, 132, 148, 186, 209, 222, 240, 268, 276, 315, 402, 413, 430, 435, 494, 554, 566, 567, 575, 659, 673, 695, 720, 744, 750], "ζ = 1/2*": [11, 55, 96, 106, 117, 119, 137, 149, 183, 198, 203, 258, 293, 298, 305, 380, 396, 416, 417, 498, 543, 573, 573, 578, 639, 651, 703, 705, 746, 748], "ζ = 1": [14, 60, 109, 109, 124, 148, 150, 155, 168, 184, 195, 219, 306, 341, 344, 356, 362, 374, 405, 502, 536, 576, 594, 599, 600, 613, 692, 725, 732, 748]}, "(0, 0, ζ)": {"ζ = 0": [0, 0, 0, 124, 127, 128, 132, 148, 186, 209, 222, 240, 268, 276, 315, 402, 413, 430, 435, 494, 554, 566, 567, 575, 659, 673, 695, 720, 744, 750], "ζ = 1/4": [57, 72, 135, 135, 146, 152, 166, 193, 195, 198, 219, 255, 290, 302, 303, 382, 393, 419, 441, 462, 545, 556, 565, 578, 650, 650, 680, 709, 716, 746], "ζ = 1/2": [131, 133, 143, 156, 169, 171, 180, 201, 201, 219, 231, 245, 265, 327, 343, 363, 406, 412, 421, 465, 519, 549, 554, 570, 622, 627, 650, 681, 739, 761]}}, "density_of_states": {"bin_width_cm-1": 40, "percent_of_modes": [0, 2, 6, 12, 10, 6, 6, 3, 4, 7, 5, 4, 1, 5, 8, 5, 4, 5, 7, 0]}, "mean_frequency_cm-1": 377, "mean_frequency_by_element_cm-1": {"Cu": 155, "Pt": 198, "Rh": 225, "O": 500}, "debye_temperature_of_the_mean_frequency_K": 724, "widest_gap_cm-1": 16, "branch_groups": [{"branches": 20, "range_cm-1": [0, 503], "kinetic_energy_percent": {"O": 42, "Pt": 29, "Cu": 15, "Rh": 14}}, {"branches": 10, "range_cm-1": [519, 761], "kinetic_energy_percent": {"O": 96}}], "zero_point_energy_meV_per_atom": 70.2, "vibrational_free_energy_meV_per_atom": {"50 K": 70, "100 K": 69, "200 K": 60, "298 K": 44, "600 K": -40, "1000 K": -206}, "vibrational_entropy_J_per_K_mol_atoms": {"50 K": 1.2, "100 K": 4.6, "200 K": 12.2, "298 K": 18.8, "600 K": 33.5, "1000 K": 45.6}, "isochoric_heat_capacity_J_per_K_mol_atoms": {"50 K": 2.8, "100 K": 7.6, "200 K": 14.5, "298 K": 18.5, "600 K": 22.9, "1000 K": 24.2}, "isochoric_specific_heat_at_298_K_J_per_g_K": 0.284, "mean_on_site_force_constant_N_per_m": {"Cu": 99, "Pt": 631, "Rh": 408, "O": 263}, "rms_displacement_along_one_axis_at_298_K_Å": null, "rms_displacement_along_one_axis_at_0_K_Å": null, "rms_displacement_by_axis_at_298_K_Å": null}, "structure": {"cell": {"a": 7.119, "b": 10.036, "c": 3.106}, "sites": [["Cu", "2a", 0, 0, 0], ["Pt", "4f", 0.25, 0.25, 0.5], ["Rh", "2b", 0.5, 0, 0], ["O", "4j", 0, 0.1443, 0.5], ["O", "8p", 0.2002, 0.3701, 0]], "relaxed_in": "r²SCAN", "starting_structure": "a calculated one from the Open Quantum Materials Database"}, "ground_state": {"method": "r²SCAN", "program": "dft", "energy_above_hull_meV_per_atom": 81, "magnetic_order": "ferromagnetic"}, "notes_on_the_results": {"notes": ["No mode is imaginary at the wavevectors that were calculated. Between them the interpolation dips to 9i cm⁻¹ in a few modes, which is probably its own error.", "The zone's boundary is listed only where a wave doubles the cell. The softest mode there has 82% of its kinetic energy on Pt and 18% on O, and moves the atoms mostly along c.", "The displacements are unsettled and may be far off, and the sums at 50 to 200 K are less sure than the rest, since they rest on the longest waves, which the interpolation makes too soft.", "It's calculated as a metal, without LO–TO splitting, so if the real crystal has a gap, the top of each band of modes may be too low.", "The forces are those of its calculated ferromagnetic order at 0 K.", "The dispersion's lines are in the reciprocal axes of the conventional cell, and run from Γ up to the wave that doubles the primitive cell. A point with * is interpolated, which is least sure for the lowest branches, and can make a real mode imaginary. Here the interpolation may well make the lowest modes too soft."]}, "run_times": {"this_property": ["r²SCAN single point, 73 runs (spin-polarised): from 14 s (10 atoms, 576 k-points) to 8.2 min (40 atoms, 144 k-points) on 16 vCPUs, summing to 3.0 h.", "phonopy, phonon spectrum and thermal properties from given force constants (10 atoms): 2 s on 4 vCPUs (AMD EPYC).", "phonopy, phonon density of states from given force constants (10 atoms): 2 s on 4 vCPUs (AMD EPYC).", "phonopy, phonon dispersion from given force constants (10 atoms): 2 s on 4 vCPUs (AMD EPYC).", "Together these used 48 vCPU-hours."]}}